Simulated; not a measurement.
{"formula": "C4H8CuN4O8", "space_group": "C2/c", "property": "Bader charges", "method": {"name": "r²SCAN+rVV10, with Bader's analysis of the density", "program": "our DFT code", "known_error": "In our tests on over 100 crystals, our DFT code's and VASP's mean charges of an element differed by 0.01 e in the median, and by about 0.3 e at most, in perchlorates, where our DFT code's match a calculation with all the electrons."}, "notes": ["Sites are numbered by element in the order of the structure's list, and are given only where an element's atoms differ by 0.05 e or more.", "A Bader charge is not an oxidation state: in a salt it's usually smaller, and in an alloy it also counts how the atoms share the space.", "Our own script averages the atoms' charges, and gives any maximum of the density on a bond between two like atoms of a non-metal or metalloid to those atoms.", "The remaining notes are on the crystal's structure and ground state.", "Without a U, the gap in r²SCAN+rVV10 of a compound with moments on an open d shell can be several times too narrow.", "r²SCAN+rVV10 can choose the wrong magnetic order, or give one to a crystal that really has none."], "values": {"mean_charges_e": {"Cu": 1.25, "C": 0.57, "O": -0.74, "N": -0.21, "H": 0.41}, "charges_of_unlike_sites_e": {"C1": 0.02, "C2": 1.22, "C3": 0.52, "O1": -0.53, "O2": -0.61, "O3": -1.23, "O4": -0.59, "N1": -1.32, "N2": 0.9, "H1": 0.17, "H2": 0.16, "H3": 0.64, "H4": 0.65, "H5": 0.16}, "mean_basin_volumes_Å3": {"Cu": 9.6, "C": 9.0, "O": 15.2, "N": 8.9, "H": 3.2}}, "structure": {"cell": {"a": 11.714, "b": 11.385, "c": 7.411, "beta": 112.22}, "sites": [["Cu", "4c", 0.25, 0.25, 0], ["C", "4e", 0, 0.0297, 0.25], ["C", "4e", 0, 0.7945, 0.25], ["C", "8f", 0.1005, 0.0333, 0.8718], ["O", "8f", 0.1307, 0.2352, 0.5043], ["O", "8f", 0.1329, 0.4165, 0.415], ["O", "8f", 0.1394, 0.3641, 0.0621], ["O", "8f", 0.1977, 0.3734, 0.7218], ["N", "8f", 0.101, 0.1509, 0.8678], ["N", "8f", 0.1537, 0.3393, 0.5477], ["H", "4e", 0, 0.1246, 0.25], ["H", "4e", 0, 0.6998, 0.25], ["H", "8f", 0.1393, 0.4452, 0.0145], ["H", "8f", 0.1395, 0.3709, 0.1948], ["H", "8f", 0.1819, 0.0094, 0.4737]], "relaxed_in": "r²SCAN+rVV10", "starting_structure": "a measured one from the Crystallography Open Database"}, "ground_state": {"method": "r²SCAN+rVV10", "program": "our DFT code", "energy_above_hull_meV_per_atom": 460, "magnetic_order": "antiferromagnetic"}, "notes_on_the_results": {"notes": ["The remaining notes are on the crystal's structure and ground state.", "Its volume ends 6% smaller than in the measured structure from which it began. The calculation leaves out thermal and zero-point expansion."]}, "run_times": {"this_property": ["Our DFT code, r²SCAN+rVV10 single point with Bader charges (50 atoms, 96 k-points, spin-polarised): 2.2 min on 16 vCPUs (AMD EPYC)."]}}